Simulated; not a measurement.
{"formula": "NaAgZnF4", "space_group": "Imma", "property": "band gap", "method": {"name": "HSE06, without phonons or spin–orbit coupling, but for the values that name the coupling", "program": "dft", "known_error": "In our tests on 80 compounds of Cu or Ag, HSE06 missed the measured gap by 0.35 eV on average, and was usually too narrow."}, "notes": ["Coordinates of k are in the reciprocal axes of the conventional cell."], "values": {"band_gap_eV": 3.78, "gap_type": "indirect", "valence_top_at": "zone-boundary point k = (0, 0.5, 0.5)", "conduction_bottom_at": "Γ", "least_direct_gap_eV": 3.84, "least_direct_gap_at": "Γ", "band_gap_with_spin_orbit_eV": 3.7}, "structure": {"cell": {"a": 6.292, "b": 6.698, "c": 9.392}, "sites": [["Na", "4a", 0, 0, 0], ["Ag", "4e", 0, 0.25, 0.6296], ["Zn", "4c", 0.25, 0.25, 0.25], ["F", "8h", 0, 0.0468, 0.244], ["F", "8i", 0.2338, 0.25, 0.0404]], "relaxed_in": "r²SCAN", "starting_structure": "a calculated one from the Alexandria database"}, "ground_state": {"method": "r²SCAN", "program": "dft", "energy_above_hull_meV_per_atom": 48, "band_gap_eV": 2.24, "magnetic_order": "none"}, "notes_on_the_results": {"notes": ["The gap with spin–orbit coupling is HSE06's, less the 0.08 eV that the coupling takes from the gap in r²SCAN on this structure."]}, "run_times": {"this_property": ["HSE06 single point with band energies (14 atoms, 48 k-points, bands at 3 k-points): 20 s on 16 vCPUs (Intel Xeon).", "r²SCAN+SOC single point with band energies (14 atoms, 48 k-points, with a search for the band edges over many further k-points): 18 s on 16 vCPUs (Intel Xeon).", "Together these used 10 vCPU-minutes.", "Of these, the runs added for a study of the band edges with spin–orbit coupling (methods run: r²SCAN+SOC) used 4.8 vCPU-minutes.", "A calculation may also rest on runs that weren't added for it."]}}